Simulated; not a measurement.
{"formula": "C11H19NO", "space_group": "P2_1", "property": "effective masses", "method": {"name": "r²SCAN+rVV10 without spin–orbit coupling or phonons, as the bare bands' conductivity masses, averaged over each edge's carriers at 300 K", "program": "The DFT code and BoltzTraP2 26.3.1"}, "notes": ["A carrier's mass is the harmonic mean over directions.", "The distance to the next band is the least at one k-point, among the states within 0.1 eV of the edge.", "Coordinates of k are in the reciprocal axes of the conventional cell.", "The remaining notes are on the crystal's structure and ground state.", "In a crystal of molecules, the gap in r²SCAN+rVV10 was typically 35 to 45% narrower than by G₀W₀ in our tests."], "structure": {"cell": {"a": 7.522, "b": 5.453, "c": 11.987, "beta": 97.52}, "sites": [["C", "2a", -0.0086, 0.0057, 0.1619], ["C", "2a", 0.1778, 0.0608, 0.216], ["C", "2a", 0.1838, 0.9613, 0.6821], ["C", "2a", 0.1946, 0.6099, 0.5535], ["C", "2a", 0.2343, 1, 0.3229], ["C", "2a", 0.2473, 0.4578, 0.1282], ["C", "2a", 0.2797, 0.7528, 0.6338], ["C", "2a", 0.3007, 0.186, 0.1429], ["C", "2a", 0.42, 0.0404, 0.3822], ["C", "2a", 0.4757, 0.7258, 0.6787], ["C", "2a", 0.4967, 0.1594, 0.1956], ["H", "2a", -0.0097, 0.8599, 0.0991], ["H", "2a", 0.0692, 0.666, 0.8829], ["H", "2a", 0.0931, 0.4495, 0.7753], ["H", "2a", 0.039, 0.9493, 0.6584], ["H", "2a", 0.0532, 0.6373, 0.5248], ["H", "2a", 0.1038, 0.4674, 0.0985], ["H", "2a", 0.1412, 0.908, 0.3711], ["H", "2a", 0.2095, 0.9693, 0.7739], ["H", "2a", 0.2294, 0.1371, 0.6515], ["H", "2a", 0.2611, 0.4653, 0.5128], ["H", "2a", 0.2685, 0.5521, 0.2092], ["H", "2a", 0.2952, 0.9042, 0.0378], ["H", "2a", 0.3164, 0.5027, 0.9724], ["H", "2a", 0.4147, 0.0958, 0.4696], ["H", "2a", 0.4187, 0.7698, 0.8521], ["H", "2a", 0.4763, 0.5838, 0.0676], ["H", "2a", 0.4629, 0.4675, 0.8128], ["H", "2a", 0.4631, 0.4073, 0.3298], ["H", "2a", 0.4916, 0.8639, 0.3881], ["O", "2a", 0.2774, 0.086, 0.0317], ["N", "2a", 0.3406, 0.5906, 0.0475]], "relaxed_in": "r²SCAN+rVV10", "starting_structure": "a measured one from the Crystallography Open Database"}, "values": {"electron_mass_mₑ": 3.6, "electron_masses_by_direction_mₑ": {"along b": 1.7, "at 4° from the normal to the bc plane": 4.5, "at 4° from c": 34}, "electron_density_of_states_mass_mₑ": 6.4, "effective_density_of_conduction_states_at_300_K_per_cm3": 4.1e+20, "conduction_bottom_at": "near k = (0.46, 0.43, −0.39)", "distance_to_the_next_conduction_band_eV": 0.0, "hole_mass_mₑ": 3.9, "hole_masses_by_direction_mₑ": {"along b": 2.6, "at 8° from the normal to the bc plane": 3.7, "at 8° from c": 8.8}, "hole_density_of_states_mass_mₑ": 5.1, "effective_density_of_valence_states_at_300_K_per_cm3": 2.9e+20, "valence_top_at": "near k = (0.5, 0.3, 0)", "distance_to_the_next_valence_band_eV": 0.0}, "ground_state": {"method": "r²SCAN+rVV10", "program": "dft", "energy_above_hull_meV_per_atom": 124, "magnetic_order": "none"}, "notes_on_the_results": {"notes": ["The remaining notes are on the crystal's structure and ground state.", "Its volume ends 7% smaller than in the measured structure from which it began. The calculation leaves out thermal and zero-point expansion."], "on_the_method": {"known_error": "We have no test on crystals of molecules or on bands as narrow as its electrons' and holes', whose masses depend strongly on the functional, and whose real carriers often hop as small polarons."}}, "run_times": {"this_property": ["r²SCAN+rVV10 single point with band energies, 7 runs (64 atoms, 18 k-points): from 14 s (bands at 2 k-points) to 2.1 min (bands at 255 k-points) on 16 vCPUs, summing to 6.8 min.", "BoltzTraP2, band interpolation and Boltzmann transport (64 atoms, 6 bands, 609 irreducible k-points): 16 s on 4 vCPUs (AMD EPYC).", "Together these used 1.8 vCPU-hours."]}}